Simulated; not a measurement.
{"property": "hyperfine couplings of a paramagnetic defect, as ESR and ENDOR would see them", "host": "silicon", "formula": "Si", "defect": "In on a site of Si next to an interstitial Fe", "symbol": "In_Si–Fe_i", "charge": 0, "spin_S": "3/2", "method": "Every coupling is calculated by DFT, and not measured, in the plane-wave PAW program VASP 6.6.1 (a patched build), with the tensors as in Szász, Hornos, Marsman and Gali (Phys. Rev. B 88, 075202). Each is under its method's name: the screened hybrid HSE06; DD-PBE0, an unscreened hybrid with a share of 1/ε∞ = 0.089 of exact exchange (with ε∞ from HSE06 in our DFT code); the meta-GGA r²SCAN; or the GGA PBEsol. With less exact exchange a trapped carrier tends to spread further. The cell has 216 sites, on r²SCAN's lattice from our DFT code, with the Γ point alone, a cutoff of 400 eV and the PAW files Fe_pv, In and Si_GW. The starting structure and the spin came from an earlier search over sites, shapes and spins, in r²SCAN and HSE06 in our DFT code. HSE06 relaxed it at that spin, aiming at forces under 0.05 eV/Å. Each method was then made self-consistent at that one structure and spin, from HSE06's orbitals. To show the one k-point's error, which is probably smaller in the hybrids, PBEsol was also run on a 2×2×2 Monkhorst–Pack mesh. The contact term includes VASP's perturbative term for the core's polarisation at Fe, which VASP finds with a GGA's potential in every method. It leaves out the frozen core's polarisation at In and Si. No quadrupole coupling is given for In, as the field gradient there depends too much on the PAW file or on spin–orbit coupling. No zero-field splitting is given, since this method can't give one for spins on heavier atoms or on separate anions. The calculation is scalar-relativistic, with no spin–orbit coupling, and so has no g shift and no orbital term. It has no vibrations either. Nuclear spins, moments and abundances are from EasySpin's table, after Stone (IAEA INDC(NDS)-0658 and 0650).", "lab_check": "For transition-metal guests' own nuclei, the method missed its check against 28 measured couplings: HSE06's median error in a coupling's size was 39%, with 8 within 30%. DD-PBE0's was 39%, r²SCAN's 51% and PBEsol's 48%. Even the 16 d³ and d⁵ ions of V to Fe, which have little orbital moment, were all too small in size in HSE06, by 30 to 57%. The 5 d⁷ and d⁸ ions of Co, Ni and Cu, whose orbital term is left out, were all too large, by 15 to 216%. For nuclei other than transition-metal guests' own, the method passed its check against 73 measured couplings of 45 centres: HSE06's median error in a coupling's size was 7%, with 65 within 30%. DD-PBE0's was 7%, r²SCAN's 10% and PBEsol's 19%. HSE06's median error in 16 measured quadrupole couplings' sizes was 8%, and 58 of 71 centres had the point group of their source's model. Signs weren't checked, and many of the measured values were read from abstracts or from others' tables. Another 8 measured centres have no finished calculation.", "known_error": "In tests in HSE06 on a few centres, the largest coupling of the atom with the most spin changed by up to 7% in a cell twice as large (5 centres, in SiC, AlN, Si₃N₄ and HfO₂), by up to 3% with a higher cutoff and finer grids (9 centres), and by under 1% when relaxed further (10). In the first two of those tests, weaker couplings changed by up to 11% and 6%. All of those were at the Γ point. For five more centres in smaller cells of InGaZnO₄, In₂O₃ and ZnO, three of them at a mean-value point, the higher cutoff and finer grids changed none by over 4%. In narrower gaps the spin reaches further, and the errors are larger: for Se⁺ in Si, in PBEsol, 512 sites on a mesh changed the nearest Si's coupling by about 20%, and a weaker one by over a factor of two. Each PAW file was tested on a few small radicals or free ions, against all-electron X2C in PySCF in the same functional, with the coupling's operator by our own code. Each isotope below has VASP's error in a for the worst test with s-like spin, and for the worst with pure p or d spin, whose a comes from polarisation alone, where there was such a test. Those errors are percentages of the all-electron HSE06 value, and a positive one lies on the side away from zero. With p or d spin, much of r²SCAN's and PBEsol's difference from HSE06 in a is this error in the core's treatment, so b and the atoms' spins compare the functionals more fairly. The field gradients weren't tested in that way. Quadrupole couplings of B, Zn, Ga, Ge and In may be somewhat off. Searching 61 defects again, with three times the random moves, found a lower state at 7 of their 183 stable charges (4%).", "definitions": "Couplings are for H = S·A·I, with the state's whole spin S, and include the sign of the isotope's magnetic moment. The isotropic part a is the contact term. The axial part b is half of the dipolar principal value of largest size, so an axial tensor has a + 2b along its axis and a − b across it. At g = 2, 28.0 MHz splits a line by 1 mT. Vzz is the electric field gradient's principal value of largest size, and η is |Vxx − Vyy|/|Vzz|. In the methods other than HSE06, b and Vzz are from the principal values whose axes lie nearest to HSE06's. An atom's spin is the net spin, in electrons, of all the space that is nearer to it than to any other atom, so a vacancy's is shared among its neighbours. The parts by angular momentum are those within its PAW sphere, which misses much of a diffuse orbital and can take in some of a neighbour's. Places are in Å from the defect's middle. They and the axes are in the Cartesian frame of the primitive cell below. A small v is a vacancy.", "notes": ["Spin lies in the d shell of Fe. Except in high-spin d⁵ and octahedral d³, the missing orbital term can change its couplings by up to a factor of three, or even their sign."], "structure_in_HSE06": {"in_words": "One Fe lies between the sites, with 9 Si at 2.42 to 2.81 Å and 1 In at 2.74 Å. One In lies on a 4-fold site of Si, with 4 Si at 2.51 to 2.62 Å and 1 Fe at 2.74 Å. Those two atoms are 2.74 Å apart.", "atoms_as_element_x_y_z_spin": ["Fe 1.37 0.00 0.00 2.75", "In -1.37 0.00 0.00 0.05", "Si 2.81 1.38 -1.38 0.04", "Si 2.81 -1.38 1.38 0.04", "Si 0.15 1.50 1.50 0.05", "Si 0.15 -1.51 -1.50 0.05", "Si -2.78 1.47 -1.47 0.00", "Si -2.78 -1.48 1.48 0.00", "Si 1.44 2.78 0.02 -0.01", "Si 1.44 -0.02 -2.78 -0.01", "Si 1.44 0.02 2.78 -0.01", "Si 1.44 -2.78 -0.02 -0.01", "Si 4.18 0.00 0.00 -0.02"]}, "spin_on_all_atoms_by_element": {"HSE06": {"Fe": 2.75, "In": 0.05, "Si": 0.2}, "DD-PBE0": {"Fe": 2.48, "In": 0.07, "Si": 0.45}, "r²SCAN": {"Fe": 2.53, "In": 0.07, "Si": 0.4}, "PBEsol": {"Fe": 2.18, "In": 0.08, "Si": 0.74}, "PBEsol on the mesh": {"Fe": 2.23, "In": 0.08, "Si": 0.7}}, "isotopes": {"¹¹⁵In": {"I": "9/2", "γ/2π_MHz/T": 9.386, "Q_barn": 0.77, "natural_abundance_percent": 95.71, "tests_on_radicals": {"with s-like spin": {"all_electron_a_in_HSE06_MHz": 3007, "VASP's_error_percent": {"HSE06": -1, "r²SCAN": 1, "PBEsol": 4}}, "with pure p spin": {"all_electron_a_in_HSE06_MHz": -489, "VASP's_error_percent": {"HSE06": 8, "r²SCAN": 53, "PBEsol": 2}}, "VASP's_error_in_b_in_HSE06_percent": 2}}, "⁵⁷Fe": {"I": "1/2", "γ/2π_MHz/T": 1.379, "natural_abundance_percent": 2.119, "tests_on_radicals": {"with pure d spin": {"all_electron_a_in_HSE06_MHz": -40.0, "VASP's_error_percent": {"HSE06": -3, "r²SCAN": 23, "PBEsol": 2}}}}, "²⁹Si": {"I": "1/2", "γ/2π_MHz/T": -8.465, "natural_abundance_percent": 4.6832, "tests_on_radicals": {"with s-like spin": {"all_electron_a_in_HSE06_MHz": -416, "VASP's_error_percent": {"HSE06": 1, "r²SCAN": -5, "PBEsol": 2}}, "with pure p spin": {"all_electron_a_in_HSE06_MHz": -145, "VASP's_error_percent": {"HSE06": 3, "r²SCAN": -15, "PBEsol": 8}}, "VASP's_error_in_b_in_HSE06_percent": -1}}}, "about_the_shells": "No symmetry was imposed on the runs. The approximate point group has those of the crystal's operations that keep the nearby atoms within 0.07 Å (0.2 Å in a flexible network, if its bonds match), and the main spins and their couplings within 15%, in HSE06 or on a mesh if one was run. Spins and tensors are averaged over it, since the supercell and its k-point often have less symmetry than the defect. Where they split like nuclei by more than that, the group found is too low. A shell is the nuclei of one element that lie about as far from the defect's middle and whose principal values match within about 5% of the largest, by symmetry or by chance. Its values are their mean, and its place, neighbours and axis are those of one of them. Only the defect's own atoms, those with the most spin and the most strongly coupled are given, and none that lies nearly as close to the defect's image in the next cell. The values are for one frozen structure, whose spin can be gathered on fewer atoms than ESR finds. A real centre that hops or tunnels between like distortions shows their average, and one on another of the host's sites may differ.", "approximate_point_group": "C2v", "shells": [{"nucleus": "¹¹⁵In", "count": 1, "role": "the defect's own", "place_Å": "-1.37 0.00 0.00", "from_the_nearest_atom_with_the_most_spin_Å": 2.74, "neighbours": "4 Si at 2.51 to 2.62 Å and 1 Fe at 2.74 Å", "spin_on_each_atom": {"HSE06": 0.046, "DD-PBE0": 0.07, "r²SCAN": 0.068, "PBEsol": 0.08, "PBEsol on the mesh": 0.077}, "spin_in_its_sphere_in_HSE06": {"p": 0.05, "d": -0.003}, "isotropic_a_MHz": {"HSE06": -3.94, "DD-PBE0": -10.2, "r²SCAN": -11.4, "PBEsol": -7.3, "PBEsol on the mesh": -8.72}, "axial_b_MHz": {"HSE06": 13.7, "DD-PBE0": 18.4, "r²SCAN": 18.8, "PBEsol": 19.5, "PBEsol on the mesh": 18.7}, "principal_values_in_HSE06_MHz": [23.4, -22.1, -13.2], "axis_of_b_in_HSE06": "0.00 0.71 0.71"}, {"nucleus": "⁵⁷Fe", "count": 1, "role": "the defect's own and the one with the most spin in HSE06", "place_Å": "1.37 0.00 0.00", "neighbours": "9 Si at 2.42 to 2.81 Å and 1 In at 2.74 Å", "spin_on_each_atom": {"HSE06": 2.749, "DD-PBE0": 2.482, "r²SCAN": 2.534, "PBEsol": 2.179, "PBEsol on the mesh": 2.227}, "spin_in_its_sphere_in_HSE06": {"s": 0.017, "p": 0.015, "d": 2.685}, "isotropic_a_MHz": {"HSE06": -13.7, "DD-PBE0": -11.8, "r²SCAN": -8.92, "PBEsol": -9.53, "PBEsol on the mesh": -9.73}, "core's_part_of_a_in_HSE06_MHz": -29.7, "axial_b_MHz": {"HSE06": -2.22, "DD-PBE0": -1.95, "r²SCAN": -1.65, "PBEsol": -1.29, "PBEsol on the mesh": -1.68}, "principal_values_in_HSE06_MHz": [-18.2, -12.5, -10.5], "axis_of_b_in_HSE06": "0.00 0.71 -0.71"}, {"nucleus": "²⁹Si", "count": 4, "place_Å": "1.44 -2.78 -0.02", "from_the_nearest_atom_with_the_most_spin_Å": 2.78, "neighbours": "4 Si at 2.34 to 2.41 Å and 1 Fe at 2.78 Å", "spin_on_each_atom": {"HSE06": -0.014, "DD-PBE0": -0.009, "r²SCAN": -0.016, "PBEsol": 0.002, "PBEsol on the mesh": 0.003}, "spin_in_its_sphere_in_HSE06": {"s": 0.001, "p": -0.008, "d": 0.002}, "isotropic_a_MHz": {"HSE06": -5.21, "DD-PBE0": -5.31, "r²SCAN": -4.2, "PBEsol": -5.07, "PBEsol on the mesh": -6.13}, "axial_b_MHz": {"HSE06": 0.46, "DD-PBE0": 0.56, "r²SCAN": 0.66, "PBEsol": 0.65, "PBEsol on the mesh": 0.54}, "principal_values_in_HSE06_MHz": [-6.03, -5.32, -4.29], "axis_of_b_in_HSE06": "0.88 -0.08 0.47"}, {"nucleus": "²⁹Si", "count": 1, "place_Å": "4.18 0.00 0.00", "from_the_nearest_atom_with_the_most_spin_Å": 2.81, "neighbours": "4 Si at 2.35 to 2.39 Å and 1 Fe at 2.81 Å", "spin_on_each_atom": {"HSE06": -0.022, "DD-PBE0": -0.016, "r²SCAN": -0.024, "PBEsol": -0.008, "PBEsol on the mesh": -0.007}, "spin_in_its_sphere_in_HSE06": {"s": 0.001, "p": -0.012, "d": 0.002}, "isotropic_a_MHz": {"HSE06": -4.17, "DD-PBE0": -4.9, "r²SCAN": -3.43, "PBEsol": -4.45, "PBEsol on the mesh": -5.21}, "axial_b_MHz": {"HSE06": 0.81, "DD-PBE0": 0.82, "r²SCAN": 0.96, "PBEsol": 0.79, "PBEsol on the mesh": 0.74}, "principal_values_in_HSE06_MHz": [-5.29, -4.67, -2.56], "axis_of_b_in_HSE06": "0.00 0.71 -0.71"}, {"nucleus": "²⁹Si", "count": 4, "place_Å": "2.81 4.11 1.37", "from_the_nearest_atom_with_the_most_spin_Å": 4.57, "neighbours": "4 Si at 2.34 to 2.36 Å", "spin_on_each_atom": {"HSE06": 0.008, "DD-PBE0": 0.012, "r²SCAN": 0.012, "PBEsol": 0.017, "PBEsol on the mesh": 0.015}, "spin_in_its_sphere_in_HSE06": {"s": 0.001, "p": 0.004}, "isotropic_a_MHz": {"HSE06": -4.29, "DD-PBE0": -4.89, "r²SCAN": -5.31, "PBEsol": -5.07, "PBEsol on the mesh": -6.15}, "axial_b_MHz": {"HSE06": -0.49, "DD-PBE0": -0.68, "r²SCAN": -0.69, "PBEsol": -0.91, "PBEsol on the mesh": -0.76}, "principal_values_in_HSE06_MHz": [-5.27, -3.86, -3.74], "axis_of_b_in_HSE06": "0.55 0.65 0.53"}, {"nucleus": "²⁹Si", "count": 2, "place_Å": "0.04 4.10 4.10", "from_the_nearest_atom_with_the_most_spin_Å": 5.95, "neighbours": "4 Si at 2.35 to 2.36 Å", "spin_on_each_atom": {"HSE06": 0.01, "DD-PBE0": 0.016, "r²SCAN": 0.017, "PBEsol": 0.021, "PBEsol on the mesh": 0.019}, "spin_in_its_sphere_in_HSE06": {"s": 0.001, "p": 0.003}, "isotropic_a_MHz": {"HSE06": -3.53, "DD-PBE0": -4.47, "r²SCAN": -5.08, "PBEsol": -4.91, "PBEsol on the mesh": -5.67}, "axial_b_MHz": {"HSE06": -0.39, "DD-PBE0": -0.67, "r²SCAN": -0.71, "PBEsol": -0.92, "PBEsol on the mesh": -0.73}, "principal_values_in_HSE06_MHz": [-4.32, -3.16, -3.12], "axis_of_b_in_HSE06": "0.49 0.62 0.62"}, {"nucleus": "²⁹Si", "count": 2, "place_Å": "0.15 -1.51 -1.50", "from_the_nearest_atom_with_the_most_spin_Å": 2.45, "neighbours": "3 Si at 2.33 to 2.34 Å, 1 Fe at 2.45 Å and 1 In at 2.62 Å", "spin_on_each_atom": {"HSE06": 0.049, "DD-PBE0": 0.09, "r²SCAN": 0.094, "PBEsol": 0.12, "PBEsol on the mesh": 0.108}, "spin_in_its_sphere_in_HSE06": {"p": 0.02, "d": -0.001}, "isotropic_a_MHz": {"HSE06": 0.79, "DD-PBE0": -0.78, "r²SCAN": -6.11, "PBEsol": -2.37, "PBEsol on the mesh": -2.33}, "axial_b_MHz": {"HSE06": -1.59, "DD-PBE0": -2.79, "r²SCAN": -2.93, "PBEsol": -3.56, "PBEsol on the mesh": -3.12}, "principal_values_in_HSE06_MHz": [3.94, -2.39, 0.81]}, {"nucleus": "²⁹Si", "count": 2, "place_Å": "5.51 -1.37 -1.37", "from_the_nearest_atom_with_the_most_spin_Å": 4.57, "neighbours": "4 Si at 2.35 to 2.36 Å", "spin_on_each_atom": {"HSE06": 0.004, "DD-PBE0": 0.005, "r²SCAN": 0.005, "PBEsol": 0.005, "PBEsol on the mesh": 0.006}, "spin_in_its_sphere_in_HSE06": {"s": 0.001, "p": 0.003}, "isotropic_a_MHz": {"HSE06": -3.16, "DD-PBE0": -3.65, "r²SCAN": -3.92, "PBEsol": -4.01, "PBEsol on the mesh": -4.31}, "axial_b_MHz": {"HSE06": -0.33, "DD-PBE0": -0.37, "r²SCAN": -0.36, "PBEsol": -0.38, "PBEsol on the mesh": -0.4}, "principal_values_in_HSE06_MHz": [-3.82, -2.88, -2.77], "axis_of_b_in_HSE06": "0.76 -0.46 -0.46"}], "agreement_between_methods": {"about": "Each is against HSE06. The overlap is 1 − Σ|s − s′|/Σ(|s| + |s′|) over all atoms, and is 1 where their spins are the same. The counts and the mean are over the shells above that have a principal value of 5 MHz or more in HSE06, and the mean is of the changes' sizes, in the principal value whose axis lies nearest to that of HSE06's largest.", "DD-PBE0": {"overlap_of_the_atoms'_spins": 0.91, "shells_with_the_same_sign_of_a": "5 of 5", "same_strongest_shell": true, "mean_change_in_the_largest_principal_value_percent": 14}, "r²SCAN": {"overlap_of_the_atoms'_spins": 0.92, "shells_with_the_same_sign_of_a": "5 of 5", "same_strongest_shell": true, "mean_change_in_the_largest_principal_value_percent": 19}, "PBEsol": {"overlap_of_the_atoms'_spins": 0.81, "shells_with_the_same_sign_of_a": "5 of 5", "same_strongest_shell": true, "mean_change_in_the_largest_principal_value_percent": 23}}, "host_crystal": {"space_group": "Fd-3m", "primitive_cell_Å": ["0.0000 2.7221 -2.7221", "-2.7221 -2.7221 0.0000", "0.0000 2.7221 2.7221"], "supercell_matrix": [[-3, -6, -3], [-3, 0, 3], [-3, 0, -3]], "nearest_image_Å": 16.3}, "run_times": ["a rough start in PBEsol or PBEsol+U, an HSE06 relaxation, and the couplings in HSE06 and then in the three other methods, and in PBEsol on a mesh, in VASP (217 atoms): 9,126 s on 32 vCPUs (Intel Xeon)."]}